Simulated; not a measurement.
{"material": "amorphous Ge₂₅Si₈S₃₄Se₃₃", "nominal_atomic_percent": {"Ge": 25.0, "S": 34.0, "Se": 33.0, "Si": 8.0}, "how_its_cells_were_made": "A learned potential (a NEP) cooled 6 melts of about 100 atoms (starting temperature 1200 K) at 0.7 K/ps, under 0.3 GPa, and another, PET-MAD, annealed them. VASP, in r²SCAN+rVV10 without spin, then relaxed each glass's atoms and volume at 0 K. The melts were cooled under a load, which was chosen to bring six trial glasses near their measured densities. So fast a quench leaves more disorder than a real glass has, and the composition may really crystallise or unmix.", "cell": "Number 2 of 6. One cell's values scatter about the glass's.", "atoms_in_the_cell": {"Ge": 25, "S": 34, "Se": 33, "Si": 8}, "structure": {"method": "A learned potential's quench, last relaxed in r²SCAN+rVV10 by our DFT code.", "cubic_cell_side_angstrom": 14.147, "positions_angstrom": {"Ge": [[3.95, 12.14, 13.42], [9.03, 2.19, 0.2], [12.45, 6.16, 5.99], [1.73, 8.02, 10.44], [6.26, 13.2, 10.82], [5.06, 4.88, 7.91], [1.54, 9.19, 13.81], [5.17, 6.94, 10.64], [13.7, 0.68, 7.21], [5.02, 4.61, 4.18], [9.45, 7.96, 0.76], [0.35, 2.29, 12.61], [2.53, 13.06, 2.57], [13.87, 4.89, 3.73], [6.97, 2.55, 6.05], [0.36, 13.08, 10.93], [11.17, 12.91, 8.93], [10.95, 7.47, 8.19], [5.61, 13.29, 7.17], [2.26, 14.02, 6.15], [5.13, 8.35, 4.25], [10.23, 1.41, 7.06], [2.58, 4.73, 11.05], [12.96, 9.94, 9.8], [2.81, 6.59, 2.14]], "S": [[2.27, 11.05, 3.51], [9.93, 13.38, 7.15], [6.47, 12.86, 5.15], [11.58, 0.9, 1.75], [9.49, 12.42, 3.26], [6.64, 12.19, 8.83], [12.84, 0.26, 9.26], [3.49, 12.62, 7.36], [1.48, 6.07, 9.45], [7.16, 4.44, 7.17], [10.07, 5.8, 0.86], [5.06, 7.02, 8.28], [11.76, 5.48, 3.94], [7.04, 1.16, 11.04], [0.0, 9.39, 1.31], [5.27, 9.55, 6.15], [0.42, 7.98, 12.33], [0.26, 13.01, 6.12], [6.25, 2.78, 3.93], [8.31, 0.13, 0.64], [8.99, 1.97, 5.33], [5.71, 1.34, 7.46], [1.94, 11.25, 13.03], [8.68, 10.41, 5.66], [0.5, 13.08, 1.65], [0.57, 5.92, 1.76], [11.32, 5.3, 7.66], [0.1, 2.87, 2.95], [11.78, 10.94, 8.16], [12.22, 1.98, 6.17], [1.99, 2.65, 0.08], [4.2, 13.4, 1.13], [3.71, 8.78, 10.97], [9.77, 9.03, 13.0]], "Se": [[3.63, 4.34, 6.03], [10.39, 2.74, 2.06], [9.97, 13.14, 10.96], [0.58, 5.49, 5.81], [0.96, 9.68, 8.91], [6.5, 6.44, 3.97], [3.48, 7.88, 0.27], [8.66, 8.19, 5.7], [1.15, 2.71, 10.52], [10.38, 8.81, 2.71], [3.13, 0.63, 4.08], [12.86, 11.33, 11.65], [13.48, 0.2, 12.77], [5.62, 10.51, 13.18], [7.36, 11.9, 12.47], [8.73, 5.67, 11.6], [10.22, 2.42, 12.32], [7.11, 3.59, 0.27], [11.84, 7.89, 10.34], [4.02, 13.58, 11.51], [11.29, 11.9, 0.46], [12.21, 8.45, 6.42], [9.85, 2.55, 9.1], [1.6, 1.83, 7.32], [12.74, 11.01, 3.96], [8.61, 7.89, 8.0], [4.36, 3.54, 9.66], [3.87, 4.49, 2.09], [7.0, 8.82, 10.62], [2.83, 7.73, 4.19], [13.02, 3.91, 13.64], [6.17, 10.02, 2.9], [7.09, 7.32, 0.14]], "Si": [[0.38, 11.13, 2.5], [0.49, 3.74, 1.04], [8.18, 7.83, 12.14], [10.09, 13.54, 1.54], [10.95, 11.04, 2.52], [8.34, 5.37, 13.82], [6.65, 10.73, 5.04], [9.14, 1.12, 10.74]]}}, "density": {"method": "The volume that VASP's r²SCAN+rVV10 gave after the learned potential's quench.", "known_error": "It was about 4% under the measured density in 32 chalcogenide glasses and films.", "g_per_cm3": 3.36}, "thermal_conductivity": {"method": "Calculated by the harmonic theory of Allen and Feldman, in r²SCAN+rVV10 without spin, by our plane-wave PAW DFT code. That relaxed the cell's atoms again at its volume, to 0.003 eV/Å, and found its force constants by perturbation theory, at 300 eV and Γ. They were interpolated to 4×4×4 wavevectors, with the long-ranged forces of the Born charges. A mode's diffusivity sums its couplings to the others by the heat flux, and we gave that sum's delta function a Gaussian's standard deviation of 0.55 meV, which is four spacings of the lower half of the modes. The modes have Bose–Einstein statistics, and the structure is frozen at every temperature. Anharmonicity, the long free paths of sound waves, any electrons' heat and a film's interfaces are left out.", "known_error": "It usually reads low, and it failed its check on changes. For about 35 chalcogenide glasses and films at room temperature, it gave a median of about 0.75 of the measured value, and 0.6 to 1.15 for eight in ten. Most bulk selenides read about 0.7, as did Ge₂Sb₂Te₅, the best-measured film, while one laboratory's films and two Te-rich glasses mostly read high. It followed the changes among bulk Ge–Ga–Se glasses, but among like tellurides it did worse than assuming none. Other temperatures are unchecked, and many such glasses soften or crystallise below 600 K.", "cautions": ["Some of these results are doubtful; see the notes after them."], "at_300_k_w_per_m_k": 0.182, "along_x_y_and_z_at_300_k_w_per_m_k": [0.183, 0.194, 0.168], "by_temperature_w_per_m_k": {"100 K": 0.156, "150 K": 0.169, "200 K": 0.176, "250 K": 0.18, "300 K": 0.182, "400 K": 0.184, "500 K": 0.185, "600 K": 0.186}, "notes_on_the_results": {"cautions": ["In this cell, some interpolated modes away from Γ are imaginary, and are left out."]}}, "dielectric_response": {"method": "Perturbation theory in r²SCAN+rVV10 by our DFT code, on one shifted k-point, with the ions' part from the harmonic modes at Γ. One soft mode can dominate that part in a cell.", "known_error": "These weren't checked against measurements, and defect levels in a quenched cell's gap can inflate them. In 99 chalcogenide cells the electronic constant was a median 6% above that of a method in VASP, and the static one 9%.", "electronic_dielectric_constant": 5.41, "static_dielectric_constant": 7.77, "mean_born_charges_e": {"Ge": 2.5, "S": -1.4, "Se": -1.03, "Si": 2.4}}, "run_times": ["r²SCAN+rVV10 relaxation, perturbation theory with a field and Allen–Feldman sums in our DFT code (100 atoms): 625 s on 16 vCPUs (AMD EPYC)."]}